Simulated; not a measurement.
{"formula": "ZrMnCoSi2", "space_group": "I-4m2", "property": "plasma frequency and Fermi velocity", "method": {"name": "r²SCAN", "program": "The DFT code and BoltzTraP2 26.3.1", "known_error": "In our tests on 28 metals, its plasma frequencies missed the measured ones by 13% in the median and were mostly too high, most of all in the magnets Fe and FeSn, at 1.7 and 2.6 times the measured."}, "notes": ["BoltzTraP2 interpolated the bands from 1724 irreducible k-points. The sums over the Fermi surface are at 300 K, without spin–orbit coupling. The plasma frequency is Drude's, unscreened. All electrons are taken to have one mean free path λ, which isn't calculated. Correlations that make electrons heavier are left out.", "These are the figures of the magnetic order that is given, and can change much with that order.", "The remaining notes are on the crystal's structure and ground state.", "r²SCAN puts the magnetic metals Cr, Fe and Co too low in energy beside many of their compounds, so one that has been made can seem unstable, most of all where that element is among its competing phases.", "r²SCAN can give a metal moments that are too large, or that the real one lacks, and can choose the wrong order."], "structure": {"cell": {"a": 3.74, "c": 10.275}, "sites": [["Zr", "2a", 0, 0, 0], ["Mn", "2c", 0, 0.5, 0.25], ["Co", "2d", 0, 0.5, 0.75], ["Si", "4e", 0, 0, 0.3871]], "relaxed_in": "r²SCAN", "starting_structure": "a calculated one from the Open Quantum Materials Database"}, "values": {"plasma_frequency_eV": 3.53, "rms_fermi_velocity_1e5_m_per_s": 4.45, "resistivity_times_mean_free_path_1e-16_ohm_m2": 18.7, "lowest_plasma_frequency_eV": 3.44, "highest_plasma_frequency_eV": 3.72, "resistivity_times_mean_free_path_along_best_axis_1e-16_ohm_m2": 17.7, "resistivity_times_mean_free_path_along_worst_axis_1e-16_ohm_m2": 19.2, "spin_polarisation_of_current_percent": 50}, "ground_state": {"method": "r²SCAN", "program": "dft", "energy_above_hull_meV_per_atom": 41, "magnetic_order": "ferromagnetic"}, "notes_on_the_results": {"notes": ["The plasma frequency is 3.44 eV in the ab plane and 3.72 along c, with a root mean square of 3.53.", "The resistivity times λ is 19.2 × 10⁻¹⁶ Ω m² in the ab plane and 17.7 along c, with a harmonic mean of 18.7.", "The mean plasma frequency is 3.06 eV for the majority spin and 1.77 eV for the minority spin, which add in squares. In these sums the two spins have 0.23 and 0.12 states per eV and atom, with root-mean-square velocities of 4.76 and 3.78 × 10⁵ m/s. With one relaxation time, the current's spin polarisation is 50%, in favour of the majority spin."]}, "run_times": {"this_property": ["r²SCAN single point with band energies (5 atoms, 1,200 k-points, bands at 100 k-points, spin-polarised): 30 s on 4 vCPUs (AMD EPYC).", "r²SCAN single point with band energies, 7 runs (5 atoms, 1,200 k-points, spin-polarised): from 15 s (bands at 264 k-points) to 27 s (bands at 320 k-points) on 16 vCPUs, summing to 2.2 min.", "BoltzTraP2, band interpolation and Boltzmann transport, 4 runs (5 atoms, 6 bands): from 8 s (100 irreducible k-points) to 22 s (1,724 irreducible k-points) on 4 vCPUs (AMD EPYC), summing to 46 s.", "Together these used 40 vCPU-minutes."]}}